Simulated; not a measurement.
{"title": "NH₃ replacing I on (*Si)₂(*SiI)SiI, on Si(100)-(2×1), with one I on each dimer atom", "sort": "exchange of an end group", "process": "chemical etching, by neutral molecules or atoms in a vacuum, with no ions, light or solvent", "equation": "(*Si)₂(*SiI)SiI + NH₃(g) → (*Si)₂(*SiI)Si(NH₂) + HI(g)", "notation": "A star marks an atom that is bound to the rest of the solid, a dot a dangling bond, and (g) one molecule or atom in the gas.", "surface": "Si(100)-(2×1), with one I on each dimer atom. It was made from the H-ended face, with I in place of each H.", "molecules": ["NH₃, ammonia"], "series": [{"series": "A molecule breaks one of a surface atom's bonds (the proton's relay: none; the surface: Si(100)-(2×1), with one I on each dimer atom; the site: 1; the bond: to I; the atom's end groups: I; the atom's bonds to the solid: 3)", "what_changes": "the etchant", "here": "NH₃"}, {"series": "A molecule breaks one of a surface atom's bonds (the etchant: NH₃; the proton's relay: none; the atom's end groups: I; the atom's bonds to the solid: 3; the kind of bond: an end group's)", "what_changes": "the surface and its site", "here": "Si(100)-(2×1), with one I on each dimer atom; site 1; (*Si)₂(*SiI)SiI; bond to I"}, {"series": "A molecule breaks one of a surface atom's bonds (the etchant: NH₃; the proton's relay: none; the surface: Si(100)-(2×1), with one X on each dimer atom; the site: 1; the bond: to X; the atom's end groups: X; the atom's bonds to the solid: 3)", "what_changes": "the halogen X", "here": "I"}], "method": {"slab": "The slab was cut from the bulk crystal, with 7 atomic layers and an H-capped back. The lowest 2 layers and their H are held. For this record DFT relaxed all but the 32 held atoms of the slab's 80 (Si₅₆H₁₆I₈), in a periodic cell of 10.87 by 10.87 Å at 90° (1.18 nm²) that is 27.5 Å high. The cell's sides and the held atoms' places were set beforehand, with our DFT code, another plane-wave PAW code.", "dft": "Plane-wave PAW DFT in VASP 6.6.1, with a cutoff of 500 eV, a 2×2 mesh of k-points shifted from Γ by 0.5 and 0.5 of a step, Gaussian smearing of 0.01 eV and a dipole correction. Each gas is one molecule in a box, at the same cutoff. The PAW datasets are VASP's H_GW, I, N_GW_new and Si, whose projectors are applied in real space on slabs. Structures were converged on r²SCAN+rVV10's own forces, to 0.03 eV/Å unless a doubt says otherwise, by our optimiser, in which a learned potential only chooses the next point. Each energy is then a single point from a fresh start, with its total moment held at a whole number. Where a closed shell on a slab had orbitals that polarise easily, or a narrow gap, a start with opposed moments was tried too, and a triplet if that won, if the gap was narrow or, in r²SCAN+rVV10, if one atom had filled and empty levels close together. A molecule with a small gap was tried at other total moments. Other methods began from r²SCAN+rVV10's moments, and on a slab kept an open shell's total. The lowest state is given, and that search can miss a lower one. The values in HSE06-D3(BJ), rev-vdW-DF2 and RPBE are such single points on r²SCAN+rVV10's structures, and not those methods' own minima or saddles. RPBE has no dispersion term, so can put a state that dispersion binds, as it does a large adsorbed molecule, far too high. Short launches in RPBE start each run, seed its spins, and print the charges of r²SCAN+rVV10's orbitals, which they then hold still. Their energies and forces, of which VASP can warn, aren't used. HSE06's exact exchange is on VASP's coarser grid (PRECFOCK = Fast), which by an estimate puts about 1% of such cases off by 0.02 to 0.05 eV, or over 10% of a small value.", "search": "Paths were searched with the potential PET-MAD (PET-MAD-S 1.6, learned from r²SCAN without spin), with D3(BJ) added. From 1 choice of reacting atoms it relaxed 102 poses with the bonds half made, tried to climb from 8 of them to saddles, and drove the bonds from 10 other starts, and found 4 paths, repeats included. 4 of the lowest paths were then tried in DFT. The record gives one that runs downhill from the gas if there is one, and otherwise the lowest, preferring those without side reactions. Each saddle has a negative curvature in DFT, and was followed down on both sides. A lower path, or another reaction altogether, may exist. Any barrier between the gas and the path's start wasn't searched for in DFT. Beside those counts, a second search from 27 new starts, with another learned potential, offered DFT two further paths. The lowest product was also sought by a second search, from new starts.", "clusters": "A value “on a cluster” is the slab's in HSE06-D3(BJ), plus the named method's less HSE06-D3(BJ)'s on H12INSi4, which is cut from each structure around the reacting atoms, with H on its 9 cut bonds. A gas is its own cluster. Those runs are PySCF's, all-electron and scalar-relativistic (X2C), with density fitting and no counterpoise correction. The functionals are in x2c-TZVPPall with added diffuse functions, and the VV10 and rVV10 terms are evaluated on densities that were converged without them. CCSD(T) is on restricted Hartree–Fock orbitals in x2c-TZVPPall, with a frozen core, and without the empty natural orbitals that MP2 and HSE06 hardly fill. MP2 adds those orbitals and the step to x2c-QZVPPall with diffuse functions, without extrapolating. Whatever the cluster leaves out, such as most of a molecule's binding by dispersion, stays the hybrid's. As a test of the cut, the change from r²SCAN+rVV10 to HSE06-D3(BJ) in the barrier differs by 0.02 eV between cluster and slab, or 3% of that value. In six steps of deposition, ωB97M-V's values on a cluster lay a mean 0.07 eV (6%) from its values on the whole slab in our DFT code, mostly binding more, and 0.19 eV (25%) for one adsorption.", "zero_point_terms": "They are harmonic, from the vibrations of 9 atoms at and around the reacting bonds, with all the others held. DFT's are from central differences of 0.03 Å, which soften the turning of an X–H, so that a free H₂'s or HF's reads up to about 200i cm⁻¹. "}, "known_errors": ["Where 17 saddles from the same search were set against experiments, mostly for small molecules on silicon and metals, r²SCAN+rVV10's energy from the gas was off by 0.38 eV on average (70% of their mean size), and too low in 16. Against seven measured activation energies of eliminations from silanes, halodisilanes and germanes in the gas, r²SCAN+rVV10 with zero-point terms was off by 0.18 eV on average (8%), and missed our mark on the changes between like reactions (0.28 eV off, or about 100% of their mean size). On those molecules ωB97M-V (7%) and CCSD(T) (5%) met our marks. The highest step of one atom's removal didn't predict the measured activation energies of eight whole etches of Si and SiO₂, and missed our mark. Three of those, all by halogens or their atoms, had a stage for which no path to a stable product was found, and the other five were off by 0.8 eV on average (about 80%). These checks, and any counts of repeated searches, are from calculations in our DFT code, another code. The quickest 26 of 28 steps that were searched afresh in both codes had the same sort of outcome, though in one a search found only a part of the path. Their r²SCAN+rVV10 barriers and other energies differed by a mean 0.018 eV (under 2%), and by at most 0.05 eV but for two reaction energies (0.13 and 0.28 eV), whose searches probably found different products. The other 2 weren't compared.", "In a random 44 steps with a whole barrier, a harder search from another seed moved that by a mean 0.04 eV (3%), and lowered no highest saddle by over 0.05 eV, but in two it found only a barrier 0.3 or 0.5 eV (5 or 48%) higher. Of eight with a partial or stray path, it lowered one by 1.05 eV (75% of those barriers' mean). Of 11 with no barrier, it gave a saddle in one. ", "Energies are electronic ones, extrapolated to no smearing, with no zero-point, thermal or entropy terms and no spin–orbit coupling. They hold for this slab and coverage, and the slab's size wasn't varied for this case."], "doubts": ["This face is ideally flat, whereas an etched wafer is rougher.", "Some of these results are doubtful; see the notes after them."], "reacting_bonds": {"mechanism_searched": "The reacting Si atom gains NH₂, and the I atom from which it parts gains H.", "site_and_mechanism": "directly", "bonds_to_form": ["Si49–N81", "I73–H82"], "bonds_to_break": ["N81–H82", "Si49–I73"]}, "outcome": "Two saddles were found on the path.", "values": [{"quantity": "barrier", "definition": "The energy of saddle 1 less that of the adsorbed complex. It's the path's largest rise from a minimum to a later saddle. The path itself starts 0.48 eV above the latter, and no barrier between those two was calculated.", "eV": {"r²SCAN+rVV10": 0.65, "CCSD(T) on a cluster": 0.8, "HSE06-D3(BJ)": 0.7, "rev-vdW-DF2": 0.65, "RPBE": 1.15, "ωB97M-V on a cluster": 0.7}, "agreement": "The slab's 3 methods with dispersion span 0.05 eV, or 8% of r²SCAN+rVV10's value.", "zero_point_term_to_add_eV": {"r²SCAN+rVV10": 0.1}}, {"quantity": "saddle's energy from the gas", "definition": "The energy of saddle 1 less that of the reactants apart. It's negative where the saddle lies below the gas's level.", "eV": {"r²SCAN+rVV10": 0.51, "CCSD(T) on a cluster": 0.67, "HSE06-D3(BJ)": 0.54, "rev-vdW-DF2": 0.49, "RPBE": 1.14, "ωB97M-V on a cluster": 0.57}, "agreement": "The slab's 3 methods with dispersion agree on the sign, and span 0.05 eV, or 10% of r²SCAN+rVV10's value. RPBE, without dispersion, has the same sign as r²SCAN+rVV10.", "zero_point_term_to_add_eV": {"r²SCAN+rVV10": 0.12}}, {"quantity": "reverse barrier", "definition": "The energy of saddle 1 less that of intermediate 2. It's the largest such rise on the way back from the path's end.", "eV": {"r²SCAN+rVV10": 0.81, "CCSD(T) on a cluster": 0.74, "HSE06-D3(BJ)": 0.72, "rev-vdW-DF2": 0.76, "RPBE": 1.27, "ωB97M-V on a cluster": 0.75}, "agreement": "The slab's 3 methods with dispersion span 0.09 eV, or 11% of r²SCAN+rVV10's value.", "zero_point_term_to_add_eV": {"r²SCAN+rVV10": 0.01}}, {"quantity": "adsorption energy", "definition": "The energy of the adsorbed complex less that of the reactants apart. It's negative where the gas binds, before it reacts. Only places near the reacting sites were searched.", "eV": {"r²SCAN+rVV10": -0.15, "CCSD(T) on a cluster": -0.13, "HSE06-D3(BJ)": -0.16, "rev-vdW-DF2": -0.16, "RPBE": -0.02, "ωB97M-V on a cluster": -0.13}, "agreement": "The slab's 3 methods with dispersion agree on the sign, and span 0.01 eV, or 7% of r²SCAN+rVV10's value.", "zero_point_term_to_add_eV": {"r²SCAN+rVV10": 0.02}}, {"quantity": "reaction energy", "definition": "The energy of the products apart less that of the reactants apart. It's negative where the step releases energy. The surface after was relaxed from this path's end, and may not be in its lowest form.", "eV": {"r²SCAN+rVV10": 0.23, "CCSD(T) on a cluster": 0.38, "HSE06-D3(BJ)": 0.48, "rev-vdW-DF2": 0.32, "RPBE": -0.02, "ωB97M-V on a cluster": 0.38}, "agreement": "The slab's 3 methods with dispersion agree on the sign, and span 0.25 eV, or 109% of r²SCAN+rVV10's value.", "zero_point_term_to_add_eV": {"r²SCAN+rVV10": -0.11}}, {"quantity": "reaction energy before anything leaves", "definition": "The energy of the path's end less that of the reactants apart.", "eV": {"r²SCAN+rVV10": -0.05, "CCSD(T) on a cluster": 0.13, "HSE06-D3(BJ)": 0.14, "rev-vdW-DF2": 0.04, "RPBE": 0.12, "ωB97M-V on a cluster": 0.13}, "agreement": "The slab's 3 methods with dispersion disagree on the sign, and span 0.19 eV. RPBE, without dispersion, has the opposite sign to r²SCAN+rVV10. CCSD(T) on a cluster has the opposite sign to r²SCAN+rVV10. ωB97M-V on a cluster has the opposite sign to r²SCAN+rVV10.", "zero_point_term_to_add_eV": {"r²SCAN+rVV10": -0.06}}, {"quantity": "desorption energy of what leaves", "definition": "The energy of the products apart less that of the path's end. It includes the surface's relaxation afterwards, and no barrier to it was searched for.", "eV": {"r²SCAN+rVV10": 0.28, "CCSD(T) on a cluster": 0.25, "HSE06-D3(BJ)": 0.35, "rev-vdW-DF2": 0.28, "RPBE": -0.13, "ωB97M-V on a cluster": 0.25}, "agreement": "The slab's 3 methods with dispersion agree on the sign, and span 0.07 eV, or 25% of r²SCAN+rVV10's value. RPBE, without dispersion, has the opposite sign to r²SCAN+rVV10.", "zero_point_term_to_add_eV": {"r²SCAN+rVV10": -0.04}}], "rate_constants": {"about": "log₁₀ of rates in s⁻¹ over one saddle at one site, by harmonic transition-state theory. Each takes its method's energies, and r²SCAN+rVV10's quantum vibrations of the atoms that the zero-point terms cover, with those under 50 cm⁻¹ raised to that. The spread is that of the methods with dispersion. It isn't the whole error, since tunnelling, other paths, anharmonic motion and the other atoms' entropy are left out. None is given where a barrier is too low for the theory, or from a molecule that the method binds by under 3kT. They haven't been checked against measurements, and aren't rates of growth or etching.", "tables": [{"of": "From the gas over saddle 1. It's for a free site and an ideal gas at 1 Torr, and holds while adsorbed molecules mostly desorb again. None is given where they would mostly fill the site.", "rates": [{"celsius": 25, "log10_per_second": {"r²SCAN+rVV10": -8.4, "CCSD(T) on a cluster": -11.3, "HSE06-D3(BJ)": -9.1, "rev-vdW-DF2": -8.2, "RPBE": -19.1, "ωB97M-V on a cluster": -9.6}, "spread_in_decades": 3.1}, {"celsius": 250, "log10_per_second": {"r²SCAN+rVV10": -4.1, "CCSD(T) on a cluster": -5.7, "HSE06-D3(BJ)": -4.5, "rev-vdW-DF2": -4.0, "RPBE": -10.2, "ωB97M-V on a cluster": -4.8}, "spread_in_decades": 1.7}, {"celsius": 600, "log10_per_second": {"r²SCAN+rVV10": -1.7, "CCSD(T) on a cluster": -2.7, "HSE06-D3(BJ)": -2.0, "rev-vdW-DF2": -1.6, "RPBE": -5.4, "ωB97M-V on a cluster": -2.1}, "spread_in_decades": 1.1}]}, {"of": "From the adsorbed complex over saddle 1. The molecule can desorb instead, so this doesn't rank gases by how readily they react.", "rates": [{"celsius": 25, "log10_per_second": {"r²SCAN+rVV10": -2.4, "CCSD(T) on a cluster": -5.0, "HSE06-D3(BJ)": -3.3, "rev-vdW-DF2": -2.3, "RPBE": null, "ωB97M-V on a cluster": -3.2}, "spread_in_decades": 2.7}, {"celsius": 250, "log10_per_second": {"r²SCAN+rVV10": null, "CCSD(T) on a cluster": null, "HSE06-D3(BJ)": 2.0, "rev-vdW-DF2": 2.5, "RPBE": null, "ωB97M-V on a cluster": null}}]}, {"of": "Backwards from intermediate 2 over saddle 1. The molecule can desorb instead, so this doesn't rank gases by how readily they react.", "rates": [{"celsius": 25, "log10_per_second": {"r²SCAN+rVV10": -1.7, "CCSD(T) on a cluster": -0.5, "HSE06-D3(BJ)": -0.1, "rev-vdW-DF2": -0.8, "RPBE": null, "ωB97M-V on a cluster": -0.7}, "spread_in_decades": 1.6}, {"celsius": 250, "log10_per_second": {"r²SCAN+rVV10": 4.3, "CCSD(T) on a cluster": 5.0, "HSE06-D3(BJ)": 5.2, "rev-vdW-DF2": 4.8, "RPBE": null, "ωB97M-V on a cluster": 4.9}, "spread_in_decades": 0.9}, {"celsius": 600, "log10_per_second": {"r²SCAN+rVV10": 7.5, "CCSD(T) on a cluster": 7.9, "HSE06-D3(BJ)": 8.1, "rev-vdW-DF2": 7.8, "RPBE": null, "ωB97M-V on a cluster": 7.9}, "spread_in_decades": 0.6}]}]}, "notes": ["Where two minima follow each other on the path, the saddle between them wasn't located. They can differ in conformation or in bonding.", "A separate search over sites and conformers found no product of this equation alone that lies more than 0.05 eV below this path's."], "states": {"about": "All of these are r²SCAN+rVV10's, unless a key names another method. An atom's number is its place in the cell, and a bonded neighbour is any atom within about 1.3 times the sum of the covalent radii, which at a saddle can be a mere contact. Energies count from the surface before the step, with any arriving gas far away. An imaginary wavenumber is from DFT's curvature along a direction that the optimiser's model gave, so its size is roughly a lower limit. Stiff vibrations are the harmonic ones above 1300 cm⁻¹, of the atoms around the reacting bonds alone. A slab's gap and edges are those of the whole thin slab at its k-points, surface states and underside included, so they aren't the material's own. Those points omit Γ, so they can overstate even the slab's gap, and serve only to compare states. Where a molecule has no bound empty level, its LUMO is a state of its box. The dipole is the whole cell's, and is positive where its positive end is on top. Bader's charges are left out where their basins were doubtful, and on a slab with covalent bonds between like atoms, where their signs can mislead. Hirshfeld's are on another scale, and are usually several times smaller. ", "in_order": [{"state": "the surface before the step", "is": "a minimum", "lengths_Å": {"Si49–I73": 2.45}, "bonded_neighbours_Å": {"Si49": "Si48 2.33, Si41 2.33, Si52 2.41, I73 2.45", "I73": "Si49 2.45"}, "hirshfeld_charges_e": {"Si49": 0.04, "I73": -0.04}, "gap_eV": {"r²SCAN+rVV10": 1.4, "HSE06-D3(BJ)": 1.84}, "band_edges_from_the_vacuum_eV": {"r²SCAN+rVV10": {"highest_filled": -5.53, "lowest_empty": -4.13}, "HSE06-D3(BJ)": {"highest_filled": -5.86, "lowest_empty": -4.01}}, "dipole_e_Å": -0.28}, {"state": "the arriving gas", "is": "a molecule of NH₃", "lengths_Å": {"N81–H82": 1.01}, "stiff_vibrations_per_cm": [1663, 1665, 3449, 3570, 3574], "bonded_neighbours_Å": {"N81": "H83 1.01, H82 1.01, H84 1.01", "H82": "N81 1.01"}, "hirshfeld_charges_e": {"N81": -0.3, "H82": 0.1}, "homo_lumo_gap_eV": {"r²SCAN+rVV10": 6.21, "HSE06-D3(BJ)": 6.75}}, {"state": "the adsorbed complex", "is": "a minimum off the path, the lowest that was found with the gas whole, which may lie at another site", "energy_eV": -0.15, "lengths_Å": {"N81–H82": 1.01, "N81–I73": 3.23, "H84–I73": 3.53}, "stiff_vibrations_per_cm": [1653, 1655, 3443, 3570, 3573], "bonded_neighbours_Å": {"I73": "Si49 2.46", "N81": "H83 1.01, H82 1.01, H84 1.01", "H82": "N81 1.01", "H84": "N81 1.01"}, "hirshfeld_charges_e": {"I73": -0.01, "N81": -0.28, "H82": 0.11, "H84": 0.1}, "gap_eV": {"r²SCAN+rVV10": 1.4, "HSE06-D3(BJ)": 1.85}, "dipole_e_Å": 0.08}, {"state": "the path's start", "is": "a minimum", "energy_eV": 0.34, "lengths_Å": {"Si49–N81": 1.94, "I73–H82": 2.94, "N81–H82": 1.03, "Si49–I73": 2.63}}, {"state": "saddle 1", "is": "a saddle", "energy_eV": 0.51, "lengths_Å": {"Si49–N81": 1.86, "I73–H82": 2.8, "N81–H82": 1.03, "Si49–I73": 3.29}, "angles_deg": {"H82–N81–Si49": 111, "I73–Si49–N81": 66, "N81–H82–I73": 94, "Si49–I73–H82": 46}, "stiff_vibrations_per_cm": [1345, 1530, 1547, 3245, 3309, 3358], "bonded_neighbours_Å": {"Si49": "N81 1.86, Si41 2.38, Si48 2.38, Si52 2.41", "I73": "none", "N81": "H84 1.03, H83 1.03, H82 1.03, Si49 1.86", "H82": "N81 1.03"}, "hirshfeld_charges_e": {"Si49": 0.14, "I73": -0.36, "N81": -0.16, "H82": 0.09}, "gap_eV": {"r²SCAN+rVV10": 1.02, "HSE06-D3(BJ)": 1.48}, "dipole_e_Å": -0.6}, {"state": "intermediate 1", "is": "a minimum", "energy_eV": -0.3, "lengths_Å": {"Si49–N81": 1.85, "I73–H82": 3.48, "N81–H82": 1.03, "Si49–I73": 5.18}}, {"state": "intermediate 2", "is": "a minimum", "energy_eV": -0.31, "lengths_Å": {"Si49–N81": 1.85, "I73–H82": 2.85, "N81–H82": 1.03, "Si49–I73": 5.19}, "stiff_vibrations_per_cm": [1381, 1551, 1571, 3123, 3234, 3277], "bonded_neighbours_Å": {"Si49": "N81 1.85, Si41 2.34, Si48 2.35, Si52 2.39", "I73": "none", "N81": "H83 1.03, H82 1.03, H84 1.04, Si49 1.85", "H82": "N81 1.03"}, "hirshfeld_charges_e": {"Si49": 0.14, "I73": -0.41, "N81": -0.15, "H82": 0.09}, "gap_eV": {"r²SCAN+rVV10": 0.79, "HSE06-D3(BJ)": 1.14}, "dipole_e_Å": -1.04}, {"state": "saddle 2", "is": "a saddle", "energy_eV": -0.03, "lengths_Å": {"Si49–N81": 1.78, "I73–H82": 1.77, "N81–H82": 1.52, "Si49–I73": 4.84}, "angles_deg": {"H82–N81–Si49": 137, "I73–Si49–N81": 21, "N81–H82–I73": 160, "Si49–I73–H82": 3}, "stiff_vibrations_per_cm": [1528, 3408, 3479], "bonded_neighbours_Å": {"Si49": "N81 1.78, Si48 2.34, Si41 2.34, Si52 2.41", "I73": "H82 1.77", "N81": "H84 1.02, H83 1.02, Si49 1.78", "H82": "I73 1.77"}, "hirshfeld_charges_e": {"Si49": 0.14, "I73": -0.23, "N81": -0.23, "H82": 0.02}, "gap_eV": {"r²SCAN+rVV10": 1.36, "HSE06-D3(BJ)": 1.81}, "dipole_e_Å": -0.73}, {"state": "the path's end", "is": "a minimum", "energy_eV": -0.05, "lengths_Å": {"Si49–N81": 1.74, "I73–H82": 1.65, "N81–H82": 1.95, "Si49–I73": 5.09}, "stiff_vibrations_per_cm": [1537, 1897, 3466, 3547], "bonded_neighbours_Å": {"Si49": "N81 1.74, Si48 2.34, Si41 2.34, Si52 2.42", "I73": "H82 1.65", "N81": "H84 1.02, H83 1.02, Si49 1.74", "H82": "I73 1.65"}, "hirshfeld_charges_e": {"Si49": 0.14, "I73": -0.11, "N81": -0.28, "H82": 0.01}, "gap_eV": {"r²SCAN+rVV10": 1.38, "HSE06-D3(BJ)": 1.83}, "dipole_e_Å": -0.5}, {"state": "the surface after the step", "is": "a minimum", "lengths_Å": {"Si49–N81": 1.71}, "stiff_vibrations_per_cm": [1553, 3478, 3568], "bonded_neighbours_Å": {"Si49": "N81 1.71, Si48 2.33, Si41 2.34, Si52 2.43", "N81": "H83 1.01, H84 1.01, Si49 1.71"}, "hirshfeld_charges_e": {"Si49": 0.13, "N81": -0.3}, "gap_eV": {"r²SCAN+rVV10": 1.4, "HSE06-D3(BJ)": 1.85}, "band_edges_from_the_vacuum_eV": {"r²SCAN+rVV10": {"highest_filled": -5.42, "lowest_empty": -4.03}, "HSE06-D3(BJ)": {"highest_filled": -5.75, "lowest_empty": -3.9}}, "dipole_e_Å": -0.22}, {"state": "the leaving gas", "is": "a molecule of HI", "lengths_Å": {"I73–H82": 1.61}, "stiff_vibrations_per_cm": [2340], "bonded_neighbours_Å": {"I73": "H82 1.61", "H82": "I73 1.61"}, "hirshfeld_charges_e": {"I73": -0.04, "H82": 0.04}, "homo_lumo_gap_eV": {"r²SCAN+rVV10": 5.61, "HSE06-D3(BJ)": 6.2}}]}, "structures": {"about": "Positions in Å of the reacting groups and the atoms that hold them, with the vacuum along +z. The minima and saddles are r²SCAN+rVV10's. The slab is periodic in its plane, so two bonded atoms may be printed a cell apart.", "the path's start": "Si41 4.15 6.65 13.64; Si48 1.51 4.01 13.64; Si49 3.17 4.99 15.08; Si52 4.90 3.26 14.83; I73 3.35 4.80 17.70; N81 1.84 6.32 15.59; H82 1.10 5.91 16.17; H83 2.26 7.06 16.16; H84 1.40 6.76 14.78", "saddle 1": "Si41 4.14 6.66 13.64; Si48 1.49 4.01 13.64; Si49 3.25 4.91 14.98; Si52 4.95 3.21 14.86; I73 3.73 4.45 18.20; N81 2.17 5.97 16.06; H82 1.58 5.40 16.68; H83 2.74 6.55 16.69; H84 1.57 6.58 15.50", "saddle 2": "Si41 4.16 6.73 13.70; Si48 1.42 3.99 13.71; Si49 3.16 4.99 14.92; Si52 4.86 3.29 14.97; I73 2.74 5.36 19.73; N81 2.57 5.59 16.49; H82 2.84 5.28 17.96; H83 2.75 6.58 16.61; H84 1.56 5.46 16.59", "the path's end": "Si41 4.16 6.73 13.70; Si48 1.42 3.99 13.70; Si49 3.14 5.01 14.92; Si52 4.85 3.30 14.97; I73 2.72 5.44 19.98; N81 2.58 5.57 16.47; H82 2.93 5.22 18.35; H83 2.78 6.54 16.70; H84 1.61 5.37 16.69"}, "notes_on_the_results": {"doubts": ["The layer is crowded, with a I of the reacting atom 3.76 Å from another atom's, and the energies include that strain or its relief.", "The path's start lies 0.48 eV above the adsorbed complex. No path up to it was converged, so a higher saddle may lie there."]}, "run_times": ["search for the step's paths with the learned potential PET-MAD and D3(BJ) (84 atoms): 1,640 s on 16 vCPUs (Intel Xeon).", "starts for a second search with the learned potential PET-MAD and D3(BJ) (84 atoms): 178 s on 8 vCPUs (AMD EPYC).", "searches for saddles and their ends with a learned potential, and not DFT (84 atoms): 179 s on one shared H100.", "single points on a second search's paths with the learned potential PET-MAD and D3(BJ) (84 atoms): 38 s on 4 vCPUs (Intel Xeon).", "search for the lowest product with the learned potential PET-MAD and D3(BJ) (84 atoms): 285 s on 16 vCPUs (AMD EPYC).", "first guesses at the step's saddles with the learned potential PET-MAD and D3(BJ) (84 atoms): 269 s on 16 vCPUs (AMD EPYC).", "relaxations with a learned potential, and not DFT (82 atoms): 27 s on one shared H100.", "checks of the proposed structures with the learned potential PET-MAD and D3(BJ) (84 atoms): 26 s on 8 vCPUs (AMD EPYC).", "single points of a molecule or a capped cluster in HSE06-D3(BJ), ωB97M-V, r²SCAN+rVV10, in a triple-zeta basis, in PySCF, 9 runs (2 to 18 atoms): 14 to 231 s each on 8 vCPUs (AMD EPYC, Intel Xeon).", "CCSD(T) of a molecule or a capped cluster in a triple-zeta basis, with MP2 in a quadruple-zeta one, in PySCF, 4 runs (2 to 16 atoms): 10 to 252 s each on 8 vCPUs (AMD EPYC, Intel Xeon).", "CCSD(T) of a molecule or a capped cluster in a triple-zeta basis, with MP2 in a quadruple-zeta one, in PySCF, 5 runs (18 atoms): 279 to 453 s each on 16 vCPUs (AMD EPYC, Intel Xeon)."]}